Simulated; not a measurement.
{"formula": "BaMo3O10", "space_group": "P2_1/c", "property": "Seebeck coefficient against doping and temperature", "of": {"carriers": "electrons"}, "method": {"name": "Boltzmann equation at a constant relaxation time, on r²SCAN's bands with spin–orbit coupling", "program": "The DFT code and BoltzTraP2 26.3.1", "known_error": "In our only tests with gaps over 1 eV in r²SCAN, on three oxides and TiCoSb, whose gaps reach 2.2 eV, it fell short of all 14 measured coefficients, typically by a third. Our checks add no k-points between the lines that a note describes, so a value can occasionally be off by several times what they show, above all where many bands cross near an edge, as in a supercell."}, "notes": ["Each mass is that of one parabolic band with as many electrons and the same conductivity or Seebeck coefficient.", "While one sign of carrier conducts, the coefficient depends on how the relaxation time changes with energy, and not on its length. The second set of values has scattering in proportion to the density of states, which in doped crystals missed measurements by more, nearly always falling short, and sometimes had the wrong sign.", "The highest power factor is sought among the dopings of 10¹⁷ to 10²¹ per cm³ that give the coefficient the carriers' own sign, and leave the Fermi level within 0.5 eV of the gap.", "Doping only moves the Fermi level in the static crystal's bands, which is crude at 10²¹ per cm³. Phonon drag and polarons are left out, and whether the crystal can be so doped or so heated isn't calculated.", "The remaining notes are on the crystal's structure and ground state.", "The gap in r²SCAN is typically 20 to 30% too narrow, by our tests."], "caution": "Some of these results are doubtful; see the notes after them.", "values": {"net_doping_per_cm3": [1e+18, 1e+19, 1e+20, 1e+21], "seebeck_coefficient_microvolt_per_K": {"300 K": [-633, -435, -244, -74], "600 K": [-703, -504, -307, -108], "900 K": [-727, -528, -329, -124]}, "seebeck_coefficient_with_scattering_by_density_of_states_microvolt_per_K": {"300 K": [-573, -376, -195, -96], "600 K": [-696, -498, -305, -132], "900 K": [-735, -536, -339, -139]}, "seebeck_coefficient_by_axis_microvolt_per_K": {"best conducting": {"300 K": [-644, -446, -254, -80], "600 K": [-711, -512, -314, -113], "900 K": [-732, -533, -334, -127]}, "second": {"300 K": [-584, -386, -190, 13], "600 K": [-631, -433, -233, -15], "900 K": [-657, -458, -258, -49]}, "third": {"300 K": [-550, -352, -155, 31], "600 K": [-609, -410, -211, -8], "900 K": [-648, -450, -252, -67]}}, "conductivity_over_relaxation_time_1e18_per_ohm_m_s": {"300 K": [0.015, 0.15, 1.5, 13], "600 K": [0.013, 0.13, 1.3, 12], "900 K": [0.012, 0.12, 1.2, 11]}, "conductivity_over_relaxation_time_by_axis_1e18_per_ohm_m_s": {"best conducting": {"300 K": [0.039, 0.39, 3.8, 36], "600 K": [0.037, 0.37, 3.6, 35], "900 K": [0.034, 0.34, 3.4, 32]}, "second": {"300 K": [0.0059, 0.059, 0.53, 2.0], "600 K": [0.0032, 0.031, 0.29, 1.4], "900 K": [0.002, 0.02, 0.19, 1.1]}, "third": {"300 K": [0.0015, 0.015, 0.12, 0.26], "600 K": [0.00063, 0.0062, 0.055, 0.21], "900 K": [0.00037, 0.0037, 0.034, 0.17]}}, "fermi_level_above_the_conduction_band_bottom_eV": {"300 K": [-0.12, -0.06, 0.0, 0.11], "600 K": [-0.31, -0.19, -0.06, 0.1], "900 K": [-0.5, -0.32, -0.14, 0.08]}, "conductivity_mass_in_electron_masses": {"300 K": [1.8, 1.8, 1.9, 2.2], "600 K": [2.1, 2.1, 2.1, 2.3], "900 K": [2.3, 2.3, 2.3, 2.6]}, "seebeck_mass_in_electron_masses": {"300 K": [2.9, 3.0, 3.0, 2.6], "600 K": [2.5, 2.5, 2.5, 2.0], "900 K": [2.0, 2.0, 2.0, 1.6]}, "highest_power_factor_over_relaxation_time_1e10_W_per_m_K2_s": {"300 K": 11, "600 K": 18, "900 K": 20}, "doping_at_that_power_factor_per_cm3": {"300 K": 3e+20, "600 K": 4e+20, "900 K": 5e+20}, "seebeck_coefficient_at_that_power_factor_microvolt_per_K": {"300 K": -154, "600 K": -179, "900 K": -191}, "gap_of_these_bands_eV": 2.75}, "structure": {"cell": {"a": 7.063, "b": 7.571, "c": 15.136, "beta": 106.34}, "sites": [["Ba", "4e", 0.1779, 0.1276, 0.3165], ["Mo", "4e", 0.2817, 0.1371, 0.6002], ["Mo", "4e", 0.3296, 0.6474, 0.6348], ["Mo", "4e", 0.3479, 0.6276, 0.4148], ["O", "4e", 0.1068, 0.1468, 0.6607], ["O", "4e", 0.111, 0.6113, 0.6617], ["O", "4e", 0.1464, 0.1297, 0.4877], ["O", "4e", 0.189, 0.6153, 0.3066], ["O", "4e", 0.1961, 0.636, 0.4909], ["O", "4e", 0.3439, 0.6127, 0.1195], ["O", "4e", 0.3663, 0.1205, 0.1149], ["O", "4e", 0.4318, 0.1128, 0.929], ["O", "4e", 0.4332, 0.6394, 0.9157], ["O", "4e", 0.4953, 0.135, 0.7577]], "relaxed_in": "r²SCAN", "starting_structure": "a calculated one from the Materials Project"}, "ground_state": {"method": "r²SCAN", "program": "dft", "energy_above_hull_meV_per_atom": 6, "magnetic_order": "none"}, "notes_on_the_results": {"notes": ["The bands have a gap of 2.75 eV, against a gap of 2.75 eV without spin–orbit coupling.", "The sums count the calculated bands' states within 1.2 eV of the band edges, with BoltzTraP2's limit on the Fermi function's argument (fd._FD_XMAX) set to 60. For the second set, our script finds the mean squared velocity at each energy in bins of 0.005 meV, on up to eight randomly shifted k-meshes.", "BoltzTraP2 interpolated the bands from 527 k-points that symmetry leaves distinct, and misses further points near the edges by about 1 meV. The crystal's lattice planes lie up to 14.5 Å apart, so each k-point near a band edge was put on a line of 16 across the zone, at right angles to those planes. As a check, the sums were repeated with lines of half as many, and with a Fourier series that is smoother from one line to the next, each time with other random shifts. That changes the given tables of Seebeck coefficients and conductivities by 4% or less, with a coefficient's size taken as at least 86 μV/K and at most 500.", "The values without an axis are for grains of all orientations side by side. In so low a symmetry the axes are the conductivity's principal ones, which are found anew at each doping and temperature. It can conduct under 5% as well along the second and along the third as it does at best, so the coefficient there is of little use.", "The remaining notes are on the crystal's structure and ground state.", "The crystal's relaxation began in space group P2_1 with 56 atoms in the primitive cell, and ended within 0.03 Å of the higher symmetry of space group P2_1/c."]}, "run_times": {"this_property": ["r²SCAN+SOC single point with band energies, 4 runs (56 atoms, 18 k-points): from 2.4 min (bands at 20 k-points) to 4.5 min (bands at 43 k-points) on 16 vCPUs (AMD EPYC), summing to 14 min.", "r²SCAN+SOC single point with band energies, 5 runs (56 atoms, 18 k-points): from 5.3 min to 17 min (both of those: bands at 83 k-points) on 16 vCPUs (Intel Xeon), summing to 59 min.", "BoltzTraP2, band interpolation and Boltzmann transport, 3 runs (56 atoms, 52 bands): from 21 s (267 irreducible k-points) to 40 s (527 irreducible k-points) on 4 vCPUs (AMD EPYC), summing to 92 s.", "Together these used 19 vCPU-hours."]}}